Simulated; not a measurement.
{"formula": "Ga3AlN4", "space_group": "Pm", "property": "point defect", "of": {"defect": "interstitial H"}, "method": {"name": "HSE06 supercell at one k-point, with the atoms held where r²SCAN left them after a search in PBEsol, and corrected for its size", "program": "VASP 6.6.1, with our DFT code for the band gap and the permittivities, and pydefect 0.10.1 for the correction", "known_error": "Hydrogen's levels were 0.09 eV from measured ones on average in eight semiconductors, though in wide gaps it came out deep where a shallow state is also seen."}, "notes": ["Charges from +1 to −1 were calculated, in a supercell of 64 atoms whose images lie 9.8 Å apart. There, at one mean-value k-point, away from Γ, VASP relaxed twelve defect structures with PBEsol, and then, with r²SCAN, the best at each charge that the defect held. A relaxation stops, often at its first step in the second functional, once it is predicted to gain under 4 meV more in the first or 8 meV in the second, and that gain is counted. One that runs out of steps may have up to 50 meV left. The size correction (after Kumagai and Oba) uses a static permittivity of 9.0 to 10.1 by axis.", "Only its likeliest places were calculated, so a lower one may have been missed. Only the nearest neighbours are listed, so longer bonds may be left out.", "The remaining notes are on the crystal's structure and ground state.", "The gap in r²SCAN is typically 20 to 30% too narrow, by our tests."], "caution": "Some of these results are doubtful; see the notes after them.", "values": {"host_band_gap_eV": 3.72, "stable_charges": [1, -1], "transition_levels": [{"charges": "+1/-1", "above_valence_band_eV": 2.94, "below_conduction_band_eV": 0.77}]}, "structure": {"cell": {"a": 5.139, "b": 3.163, "c": 5.477, "beta": 90.04}, "sites": [["Ga", "1a", 0, 0, 0], ["Ga", "1a", 0.4994, 0, 0.6653], ["Ga", "1b", 0.0001, 0.5, 0.4964], ["Al", "1b", 0.4987, 0.5, 0.1642], ["N", "1a", 0.3819, 0, 0.0055], ["N", "1a", 0.879, 0, 0.6653], ["N", "1b", 0.3798, 0.5, 0.4909], ["N", "1b", 0.8675, 0.5, 0.1642]], "relaxed_in": "r²SCAN", "starting_structure": "a calculated one from the Materials Project"}, "ground_state": {"method": "r²SCAN", "program": "our DFT code", "energy_above_hull_meV_per_atom": 4, "magnetic_order": "none"}, "notes_on_the_results": {"notes": ["VASP then ran HSE06 on four of the defect's structures and on the perfect cell, with the atoms held. Those are the states that were stable in r²SCAN or might become so, and the hybrid hasn't tested any other charge. The valence-band top is the perfect cell's highest level, moved by r²SCAN's step from its k-point to the true top, and the gap of 3.7 eV is HSE06's by our DFT code.", "As the Fermi level rises through the gap, the defect's charge goes from +1 to −1. (+1/−1) lies 2.94 eV above the valence-band top and 0.77 eV below the conduction-band bottom. It takes more than one electron at once (negative U), and there the charge 0 lies 0.72 eV higher.", "Counting from the valence-band top, the study from r²SCAN's energies, in the same gap, has (+1/−1) at 2.87 eV.", "At a charge of +1, it has 1 N at 1.04 Å. At a charge of −1, it has 3 Ga at 1.79 to 1.81 Å.", "HSE06 often makes so wide a gap too narrow, by a few tenths of an eV or, in the widest, by over 2 eV, so levels may lie further from one edge or both than is given, and one just inside the true gap may be missed.", "The remaining notes are on the crystal's structure and ground state.", "An estimate puts this formula's other structure higher. It rests on a stored DFT result in our DFT code's r²SCAN."]}, "run_times": {"this_property": ["Our DFT code, r²SCAN single point (8 atoms, 90 k-points): 5 s on 4 vCPUs (AMD EPYC 9R45).", "Our DFT code, HSE06 single point with band energies (8 atoms, 108 k-points, bands at 1 k-point): 26 s on 16 vCPUs (Intel Xeon).", "Our DFT code, r²SCAN single point with band energies (8 atoms, 216 k-points, bands at 4 k-points): 6 s on 4 vCPUs (AMD EPYC 9R45).", "Our DFT code, r²SCAN DFPT Γ-point phonons, permittivity and Born charges with their ground state (8 atoms, 168 k-points, further k-points of its own for the field's response): 50 s on 4 vCPUs (Intel Xeon Platinum 8488C).", "pydefect, finite-size charge corrections, 20 runs: 2 to 3 s each on 4 vCPUs, summing to 49 s.", "Its runs, timed or not, include those on the perfect crystal, and the semilocal search for the defect's structures."]}}